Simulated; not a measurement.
{"material": "amorphous Ge₈In₅Se₈₇", "nominal_atomic_percent": {"Ge": 8.0, "In": 5.0, "Se": 87.0}, "how_its_cells_were_made": "A learned potential (a NEP) cooled 6 melts of about 100 atoms (starting temperature 1200 K) at 0.7 K/ps, under 0.3 GPa, and another, PET-MAD, annealed them. VASP, in r²SCAN+rVV10 without spin, then relaxed each glass's atoms and volume at 0 K. The melts were cooled under a load, which was chosen to bring six trial glasses near their measured densities. So fast a quench leaves more disorder than a real glass has, and the composition may really crystallise or unmix.", "cell": "Number 3 of 6. One cell's values scatter about the glass's.", "atoms_in_the_cell": {"Ge": 8, "In": 4, "Se": 85}, "structure": {"method": "A learned potential's quench, last relaxed in r²SCAN+rVV10 by our DFT code.", "cubic_cell_side_angstrom": 14.399, "positions_angstrom": {"Ge": [[7.32, 11.03, 8.67], [3.12, 4.46, 6.91], [6.41, 1.87, 2.51], [1.73, 10.6, 6.11], [2.71, 0.77, 2.77], [4.27, 9.1, 8.14], [11.54, 7.71, 4.5], [3.14, 12.09, 2.86]], "In": [[2.97, 8.24, 11.8], [2.98, 5.32, 14.27], [0.28, 7.42, 2.84], [1.07, 4.03, 3.72]], "Se": [[9.35, 10.88, 12.92], [3.06, 2.74, 14.15], [11.66, 5.32, 4.33], [5.55, 6.51, 14.35], [7.18, 8.5, 11.06], [13.85, 10.75, 7.01], [11.77, 0.98, 10.73], [9.19, 12.08, 1.9], [9.67, 10.73, 9.04], [6.88, 5.61, 12.5], [5.88, 10.59, 4.33], [2.45, 6.0, 2.4], [3.36, 2.19, 6.17], [9.02, 4.48, 2.76], [6.48, 9.3, 7.23], [12.53, 8.28, 13.91], [8.61, 12.17, 5.91], [6.27, 14.39, 1.05], [6.79, 2.5, 6.17], [11.55, 4.29, 9.8], [2.61, 4.54, 9.23], [3.33, 11.06, 9.09], [14.01, 9.34, 1.08], [4.3, 7.38, 9.75], [7.11, 8.74, 3.65], [10.62, 2.68, 14.23], [10.47, 6.75, 7.83], [11.58, 0.17, 3.51], [5.6, 3.98, 11.48], [10.55, 8.82, 2.62], [10.75, 1.42, 5.38], [13.7, 5.06, 10.22], [8.23, 10.4, 0.59], [1.5, 6.26, 12.47], [1.17, 5.3, 5.91], [3.15, 12.25, 7.05], [12.68, 13.03, 4.84], [8.05, 1.43, 12.33], [7.06, 13.08, 7.46], [2.03, 10.5, 12.8], [7.46, 0.99, 4.47], [5.1, 11.07, 2.11], [8.6, 2.47, 9.28], [10.52, 12.1, 7.27], [6.39, 10.67, 10.84], [13.97, 6.99, 8.8], [10.44, 5.3, 11.67], [2.79, 8.48, 6.39], [0.7, 0.74, 12.25], [1.88, 2.71, 12.03], [4.04, 13.51, 11.88], [10.98, 7.23, 0.95], [8.56, 14.0, 0.68], [12.87, 2.08, 6.09], [10.68, 2.85, 2.11], [11.79, 4.63, 13.42], [1.38, 10.74, 3.72], [13.19, 12.33, 12.32], [9.47, 8.82, 11.94], [11.25, 13.66, 12.3], [8.7, 3.5, 7.16], [13.68, 12.36, 8.7], [14.06, 0.01, 6.24], [7.29, 3.77, 1.36], [9.87, 8.2, 6.09], [5.15, 5.72, 6.83], [13.75, 8.29, 5.09], [4.17, 2.66, 2.76], [5.49, 0.02, 10.15], [11.94, 8.02, 9.19], [2.01, 9.24, 0.37], [10.14, 0.64, 9.06], [1.94, 13.56, 10.91], [5.34, 7.19, 3.36], [1.08, 2.73, 8.9], [5.91, 2.21, 13.02], [4.78, 8.65, 13.75], [5.94, 5.33, 4.63], [2.6, 1.12, 8.2], [2.48, 13.51, 1.06], [3.64, 13.77, 4.47], [13.14, 10.83, 10.56], [7.35, 13.74, 11.35], [13.26, 5.16, 2.59], [0.58, 1.68, 2.9]]}}, "density": {"method": "The volume that VASP's r²SCAN+rVV10 gave after the learned potential's quench.", "known_error": "It was about 4% under the measured density in 32 chalcogenide glasses and films.", "g_per_cm3": 4.31}, "thermal_conductivity": {"method": "Calculated by the harmonic theory of Allen and Feldman, in r²SCAN+rVV10 without spin, by our plane-wave PAW DFT code. That relaxed the cell's atoms again at its volume, to 0.003 eV/Å, and found its force constants by perturbation theory, at 300 eV and Γ. They were interpolated to 4×4×4 wavevectors, with the long-ranged forces of the Born charges. A mode's diffusivity sums its couplings to the others by the heat flux, and we gave that sum's delta function a Gaussian's standard deviation of 0.37 meV, which is four spacings of the lower half of the modes. The modes have Bose–Einstein statistics, and the structure is frozen at every temperature. Anharmonicity, the long free paths of sound waves, any electrons' heat and a film's interfaces are left out.", "known_error": "It usually reads low, and it failed its check on changes. For about 35 chalcogenide glasses and films at room temperature, it gave a median of about 0.75 of the measured value, and 0.6 to 1.15 for eight in ten. Most bulk selenides read about 0.7, as did Ge₂Sb₂Te₅, the best-measured film, while one laboratory's films and two Te-rich glasses mostly read high. It followed the changes among bulk Ge–Ga–Se glasses, but among like tellurides it did worse than assuming none. Other temperatures are unchecked, and many such glasses soften or crystallise below 600 K.", "at_300_k_w_per_m_k": 0.13, "along_x_y_and_z_at_300_k_w_per_m_k": [0.128, 0.128, 0.134], "by_temperature_w_per_m_k": {"100 K": 0.12, "150 K": 0.126, "200 K": 0.128, "250 K": 0.129, "300 K": 0.13, "400 K": 0.131, "500 K": 0.131, "600 K": 0.131}}, "dielectric_response": {"method": "Perturbation theory in r²SCAN+rVV10 by our DFT code, on one shifted k-point, with the ions' part from the harmonic modes at Γ. One soft mode can dominate that part in a cell.", "known_error": "These weren't checked against measurements, and defect levels in a quenched cell's gap can inflate them. In 99 chalcogenide cells the electronic constant was a median 6% above that of a method in VASP, and the static one 9%. In this cell, the program warned that the k-points may be too few for this response.", "electronic_dielectric_constant": 7.26, "static_dielectric_constant": 10.9, "mean_born_charges_e": {"Ge": 2.5, "In": 2.61, "Se": -0.36}}, "run_times": ["r²SCAN+rVV10 relaxation, perturbation theory with a field and Allen–Feldman sums in our DFT code (97 atoms): 752 s on 16 vCPUs (AMD EPYC)."]}